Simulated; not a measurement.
{"material": "amorphous Si₀.₈La₀.₂O₁.₉ on Ge", "family": "amorphous insulators on silicon, germanium and other cubic channels", "design": {"channel": "Ge", "host": "Si", "guest": "La", "share": 0.2, "nitrogen": 0}, "what": "one cell of amorphous Si₀.₈La₀.₂O₁.₉", "formula": "La8O76Si32", "method": "Quenched from the melt with the learned potential PET-MAD, which also gave the vibrations, and relaxed with its cell in r²SCAN (our DFT code). The gap with vibrations is from one snapshot, so its difference from the gap at rest is noisy. A gap is at Γ. It passes over one filled level for every 20 anions, and up to as many empty ones that are spread over fewer than ten atoms. The optical permittivity is from r²SCAN in VASP.", "check_against_measurements": {"summary": "This method failed its check, against internal photoemission from one group on 12 channels and photoemission from seven groups on silicon. Between channels, a change in the insulator's conduction edge over the channel's valence edge was 0.68 eV off (root mean square), where 0.5 was allowed and predicting no change gives 0.70. A change of insulator was 0.69 eV off for electrons, against 0.64, and 0.87 for holes, against 0.92. Without silica, both were about twice as far off as predicting no change. Against internal photoemission, the conduction edges of insulators other than silica lay 0.5 eV too low on silicon, on average, and 0.5 eV too high on germanium. Barriers for holes were 0.7 eV too high on average, and Al₂O₃'s and HfO₂'s on silicon 0.9 to 2.3 eV too high. Nine of the alloy channels weren't compared, SiGe among them. The channel's gap, which the barrier for electrons subtracts, is unchecked, as are the density, the permittivity and the bonds.", "properties": {}}, "caveats": ["By our own rule, a cell is partly crystallised if its cations' strongest Bragg peak is over half a perfect crystal's. Glassy ones have 0.15 to 0.4 of it, and some lie between.", "The hybrid's gaps of these glasses can miss those of real films by about 2 eV either way. Silica's is 9.9 eV against a measured 8.9 (Afanas'ev and Stesmans, 2000)."], "quench_ps": 13.8, "partly_crystallised": false, "density_g_cm3": 3.158, "optical_permittivity_zz": 2.475, "gap_ev": {"r2scan": 4.885, "hse06": 6.26, "dielectric_dependent_pbe0": 8.524, "dielectric_dependent_pbe0_with_vibrations": 8.366}, "cations": {"La": {"anions_around": 6.625, "median_bond_angstrom": 2.517}, "Si": {"anions_around": 4.0, "median_bond_angstrom": 1.626}}, "largest_force_left_ev_angstrom": 0.024, "structure_from_learned_potential": {"lattice_angstrom": [[11.9, 0.0, 0.0], [0.0, 11.9, 0.0], [0.0, 0.0, 11.9]], "sites_fractional": [["O", 0.7126, 0.7448, 0.6633], ["O", 0.9192, 0.6009, 0.7154], ["O", 0.8074, 0.0544, 0.7372], ["O", 0.2502, 0.5838, 0.3816], ["Si", 0.1411, 0.3408, 0.2811], ["O", 0.4664, 0.2533, 0.4032], ["O", 0.5017, 0.2086, 0.9651], ["Si", 0.0497, 0.125, 0.3271], ["Si", 0.2412, 0.3558, 0.0638], ["Si", 0.2729, 0.8621, 0.5714], ["O", 0.383, 0.2, 0.736], ["La", 0.3901, 0.4555, 0.7877], ["Si", 0.9905, 0.9082, 0.8725], ["O", 0.645, 0.9716, 0.8625], ["Si", 0.8859, 0.9752, 0.6613], ["O", 0.8807, 0.5312, 0.2725], ["Si", 0.6869, 0.455, 0.7806], ["Si", 0.4669, 0.5296, 0.5356], ["Si", 0.3059, 0.6021, 0.9952], ["Si", 0.8357, 0.6291, 0.3559], ["O", 0.141, 0.3029, 0.9962], ["O", 0.6465, 0.2018, 0.2699], ["O", 0.9819, 0.0412, 0.596], ["O", 0.8957, 0.928, 0.1755], ["Si", 0.4958, 0.9676, 0.5105], ["Si", 0.9129, 0.5388, 0.8386], ["O", 0.2571, 0.3334, 0.3524], ["O", 0.7219, 0.7208, 0.8872], ["O", 0.3394, 0.5597, 0.584], ["O", 0.4308, 0.0598, 0.1252], ["O", 0.4471, 0.9902, 0.7773], ["La", 0.627, 0.3262, 0.487], ["O", 0.483, 0.476, 0.4128], ["O", 0.0269, 0.3902, 0.3389], ["O", 0.9257, 0.6411, 0.9299], ["O", 0.041, 0.0314, 0.8791], ["Si", 0.1317, 0.7671, 0.0356], ["Si", 0.8339, 0.7382, 0.9601], ["O", 0.1686, 0.1431, 0.6657], ["O", 0.5055, 0.4353, 0.6258], ["O", 0.5029, 0.6993, 0.3052], ["O", 0.7366, 0.4055, 0.6656], ["O", 0.4448, 0.0773, 0.5737], ["O", 0.3785, 0.6473, 0.1001], ["O", 0.2926, 0.1148, 0.3801], ["Si", 0.6932, 0.0851, 0.8048], ["O", 0.6028, 0.932, 0.5912], ["O", 0.8231, 0.8983, 0.5675], ["O", 0.6677, 0.7957, 0.442], ["O", 0.5426, 0.6436, 0.5248], ["O", 0.3079, 0.4595, 0.9999], ["O", 0.3061, 0.9001, 0.3043], ["Si", 0.736, 0.24, 0.1717], ["Si", 0.4705, 0.1022, 0.7036], ["O", 0.9921, 0.4311, 0.8266], ["O", 0.5318, 0.0051, 0.3837], ["Si", 0.9069, 0.7929, 0.1761], ["O", 0.2143, 0.74, 0.537], ["O", 0.2998, 0.119, 0.9496], ["O", 0.599, 0.1412, 0.7225], ["O", 0.2353, 0.8488, 0.0618], ["La", 0.0575, 0.2474, 0.8471], ["Si", 0.3929, 0.1563, 0.0412], ["O", 0.073, 0.1758, 0.4533], ["La", 0.4188, 0.8635, 0.1639], ["O", 0.3413, 0.2716, 0.1036], ["O", 0.1106, 0.5582, 0.564], ["O", 0.8336, 0.323, 0.2184], ["O", 0.2252, 0.3406, 0.7503], ["O", 0.5404, 0.7863, 0.7874], ["O", 0.9176, 0.1042, 0.3115], ["O", 0.7974, 0.1247, 0.13], ["O", 0.2022, 0.952, 0.4964], ["O", 0.7004, 0.6061, 0.3602], ["Si", 0.8898, 0.402, 0.3136], ["Si", 0.336, 0.238, 0.4181], ["Si", 0.5252, 0.9041, 0.8543], ["Si", 0.5948, 0.6846, 0.4017], ["O", 0.9904, 0.258, 0.6448], ["O", 0.4032, 0.8685, 0.5243], ["La", 0.2615, 0.9487, 0.884], ["Si", 0.6462, 0.7037, 0.7757], ["O", 0.7252, 0.0006, 0.298], ["La", 0.0048, 0.7255, 0.5969], ["O", 0.2981, 0.273, 0.5461], ["Si", 0.2354, 0.9912, 0.3682], ["O", 0.718, 0.1842, 0.8942], ["O", 0.8791, 0.866, 0.9376], ["O", 0.1747, 0.6401, 0.0113], ["La", 0.3785, 0.5291, 0.2607], ["Si", 0.2279, 0.6036, 0.5117], ["O", 0.1132, 0.0082, 0.308], ["Si", 0.6981, 0.8391, 0.5656], ["O", 0.4513, 0.8836, 0.962], ["O", 0.7873, 0.4886, 0.8654], ["O", 0.6016, 0.373, 0.8583], ["O", 0.6787, 0.1437, 0.4757], ["O", 0.2481, 0.8789, 0.7008], ["O", 0.9537, 0.8817, 0.7384], ["O", 0.0875, 0.8178, 0.9109], ["Si", 0.0539, 0.1552, 0.5856], ["O", 0.1878, 0.4176, 0.1767], ["O", 0.0307, 0.7649, 0.1269], ["O", 0.8259, 0.3817, 0.4315], ["Si", 0.6407, 0.0906, 0.3591], ["Si", 0.6217, 0.2673, 0.9486], ["La", 0.934, 0.4376, 0.5909], ["O", 0.6099, 0.572, 0.7693], ["O", 0.1007, 0.2171, 0.2405], ["O", 0.8124, 0.7361, 0.0942], ["Si", 0.8352, 0.0357, 0.227], ["O", 0.8811, 0.7468, 0.3009], ["O", 0.8912, 0.6246, 0.4801], ["O", 0.352, 0.6187, 0.8694], ["O", 0.6736, 0.3043, 0.069], ["Si", 0.2681, 0.2401, 0.6713]]}, "structure_after_r2scan": {"lattice_angstrom": [[11.806, -0.176, 0.014], [-0.176, 11.939, 0.176], [0.014, 0.176, 12.041]], "sites_fractional": [["O", 0.7154, 0.7434, 0.6643], ["O", 0.918, 0.6045, 0.7171], ["O", 0.8132, 0.0545, 0.7389], ["O", 0.248, 0.5969, 0.3934], ["Si", 0.1413, 0.3396, 0.2829], ["O", 0.4725, 0.2548, 0.3959], ["O", 0.489, 0.2122, 0.9629], ["Si", 0.0544, 0.1223, 0.3302], ["Si", 0.2334, 0.3693, 0.066], ["Si", 0.274, 0.8637, 0.5836], ["O", 0.3947, 0.1982, 0.7278], ["La", 0.3943, 0.4655, 0.795], ["Si", 0.9935, 0.9064, 0.8698], ["O", 0.6482, 0.9641, 0.8583], ["Si", 0.8897, 0.9768, 0.6631], ["O", 0.8781, 0.5267, 0.2778], ["Si", 0.6863, 0.4537, 0.7811], ["Si", 0.4629, 0.5262, 0.5407], ["Si", 0.309, 0.6108, 0.9982], ["Si", 0.8349, 0.6243, 0.3571], ["O", 0.1271, 0.3334, 0.9965], ["O", 0.6401, 0.1875, 0.2577], ["O", 0.988, 0.044, 0.5986], ["O", 0.8926, 0.9247, 0.1721], ["Si", 0.4985, 0.9632, 0.5121], ["Si", 0.9149, 0.5367, 0.838], ["O", 0.2595, 0.3346, 0.3513], ["O", 0.7212, 0.7159, 0.8865], ["O", 0.3373, 0.5592, 0.5914], ["O", 0.377, 0.0495, 0.0776], ["O", 0.45, 0.9894, 0.7795], ["La", 0.6253, 0.3226, 0.4945], ["O", 0.4729, 0.4747, 0.42], ["O", 0.0253, 0.384, 0.3376], ["O", 0.9259, 0.6367, 0.9299], ["O", 0.0448, 0.0302, 0.877], ["Si", 0.1287, 0.7653, 0.033], ["Si", 0.8343, 0.7317, 0.9589], ["O", 0.178, 0.1469, 0.6608], ["O", 0.5015, 0.433, 0.6316], ["O", 0.5039, 0.7027, 0.3116], ["O", 0.7347, 0.406, 0.6682], ["O", 0.4497, 0.0726, 0.5714], ["O", 0.3761, 0.6591, 0.1041], ["O", 0.2947, 0.1175, 0.3845], ["Si", 0.6958, 0.0811, 0.8024], ["O", 0.6071, 0.9289, 0.5898], ["O", 0.827, 0.9018, 0.5693], ["O", 0.6745, 0.793, 0.4451], ["O", 0.5433, 0.6397, 0.5276], ["O", 0.3138, 0.4701, 0.0095], ["O", 0.3136, 0.9071, 0.309], ["Si", 0.736, 0.2341, 0.1686], ["Si", 0.4759, 0.0983, 0.6986], ["O", 0.9917, 0.4307, 0.819], ["O", 0.5337, 0.0015, 0.3858], ["Si", 0.9024, 0.7897, 0.1719], ["O", 0.2132, 0.7399, 0.5579], ["O", 0.2697, 0.1549, 0.9188], ["O", 0.6073, 0.1357, 0.7136], ["O", 0.2307, 0.8501, 0.0633], ["La", 0.0781, 0.2462, 0.8482], ["Si", 0.3637, 0.1686, 0.0176], ["O", 0.0764, 0.1768, 0.4524], ["La", 0.4097, 0.8642, 0.1583], ["O", 0.3234, 0.2719, 0.095], ["O", 0.1055, 0.558, 0.5695], ["O", 0.8276, 0.3205, 0.223], ["O", 0.2404, 0.3424, 0.7437], ["O", 0.5407, 0.7826, 0.7834], ["O", 0.9224, 0.0973, 0.3105], ["O", 0.804, 0.1243, 0.1301], ["O", 0.2061, 0.9481, 0.5007], ["O", 0.6976, 0.6032, 0.3639], ["Si", 0.8871, 0.3967, 0.3177], ["Si", 0.3409, 0.2413, 0.4158], ["Si", 0.5257, 0.8966, 0.8512], ["Si", 0.5968, 0.6838, 0.4061], ["O", 0.9997, 0.2593, 0.6443], ["O", 0.4042, 0.8639, 0.5337], ["La", 0.2644, 0.9604, 0.8923], ["Si", 0.6466, 0.7015, 0.7757], ["O", 0.7279, 0.9969, 0.2996], ["La", 0.0002, 0.7281, 0.5957], ["O", 0.3098, 0.2781, 0.5417], ["Si", 0.2401, 0.9914, 0.3739], ["O", 0.7078, 0.1769, 0.8942], ["O", 0.882, 0.8606, 0.9363], ["O", 0.1751, 0.6417, 0.0109], ["La", 0.3733, 0.5426, 0.271], ["Si", 0.2259, 0.6072, 0.523], ["O", 0.1165, 0.0065, 0.3156], ["Si", 0.7017, 0.8382, 0.5661], ["O", 0.4538, 0.8732, 0.9597], ["O", 0.7869, 0.4861, 0.8653], ["O", 0.5999, 0.369, 0.8576], ["O", 0.6849, 0.1458, 0.4671], ["O", 0.2511, 0.8886, 0.7097], ["O", 0.9555, 0.8814, 0.7386], ["O", 0.0909, 0.8182, 0.9084], ["Si", 0.061, 0.1593, 0.5852], ["O", 0.1879, 0.4235, 0.1817], ["O", 0.0261, 0.762, 0.1223], ["O", 0.825, 0.376, 0.4363], ["Si", 0.6446, 0.0871, 0.3568], ["Si", 0.6161, 0.262, 0.9467], ["La", 0.9335, 0.4366, 0.5975], ["O", 0.6089, 0.5691, 0.7703], ["O", 0.1049, 0.216, 0.241], ["O", 0.8082, 0.7307, 0.0912], ["Si", 0.8386, 0.0318, 0.2262], ["O", 0.8786, 0.7421, 0.2965], ["O", 0.8905, 0.6221, 0.4797], ["O", 0.3574, 0.6277, 0.8745], ["O", 0.6737, 0.2958, 0.064], ["Si", 0.2808, 0.2433, 0.6666]]}, "run_times": ["r²SCAN and HSE06 on the channel's crystal in our DFT code (8 atoms): 44 s on 16 vCPUs (Intel Xeon).", "melt, quench and vibrations of the glass with PET-MAD, 6 runs (116 atoms): 2,178 to 2,872 s each on 4 vCPUs (AMD EPYC).", "r²SCAN relaxation of the glass in our DFT code, 6 runs (116 atoms): 149 to 492 s each on 16 vCPUs (AMD EPYC).", "levels of the glass in our DFT code, once with HSE06 and twice with dielectric-dependent PBE0, 6 runs (116 atoms): 288 to 485 s each on 16 vCPUs (AMD EPYC, Intel Xeon).", "melt and quench of the insulator on the channel with PET-MAD, 10 runs (249 atoms): 640 to 3,905 s each on 16 vCPUs (AMD EPYC, Intel Xeon).", "r²SCAN relaxation of the stack in our DFT code, 10 runs (249 atoms): 284 to 682 s each on 16 vCPUs (AMD EPYC, Intel Xeon)."]}